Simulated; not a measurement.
{"material": "amorphous SiO₂/largely crystalline HfO₂ with an oxide layer of 75% Ca and 25% Mg", "family": "dipole layers between amorphous silica and largely crystalline hafnia", "design": {"dopant": "Ca", "codopant": "Mg", "share": 25}, "added_cations_1e14_per_cm2": {"Ca": 5.44, "Mg": 1.81}, "method": "Learned potentials made this structure. NEP89 quenched the two films, and PET-MAD relaxed them, and then, with every mass set to 25 u, melted the middle of the stack at 5000 K, held it at 3200 K for 4.5 ps, cooled it to 1400 K in 9 ps and then to 100 K, and relaxed it. r²SCAN at 500 eV (PAW, Γ point, dipole correction) then relaxed it for up to 12 steps, towards 0.12 eV/Å. Atoms tagged 0 stayed where the potentials put them, and those tagged 2 moved as one body. The undoped stacks' and crystalline oxides' values were calculated beforehand in the DFT code, with the same PAW files. A threshold shift is the vacuum step of a blank, which is the same stack with a layer of HfO₂, less this stack's.", "check_against_measurements": "This method missed its check: for six elements, differences between mean shifts were 0.32 V off, where 0.25 was allowed and predicting no change gives 0.44. That supports a large change's direction, and not its size. The other quantities are unchecked. No measured shift was compared for Ca.", "limits": "There is no silicon channel, gate metal or fixed charge, and the layer was put at the interface by hand. The potentials have no explicit long-range electrostatics. PET-MAD's energies favour large dipoles more than r²SCAN's do, so it probably exaggerates differences between layers. The slab's free faces can set its gap. The melt's height is fixed by an assumed volume for each oxide, which the added thickness mostly repeats.", "note": "This is one small glass. Its step scatters from glass to glass by 0.6 to 1.2 V, depending on the layer, so only the mean of many is a prediction. A state's shares are as the DFT code divides it among the atoms, and another division would give other shares.", "zero_of_the_shifts": "The blank only adds HfO₂ to HfO₂, which should shift nothing, yet its vacuum step lies 0.26 ± 0.05 V from that of the stack with no layer, for an unknown cause. So the zero of these shifts is unsure by about that much, and those from the blank were mostly more negative than the measured ones.", "threshold_shift_of_all_cells_V": {"mean": -0.756, "standard_error": 0.079, "cells": 127, "mean_from_the_stack_with_no_layer": -0.495}, "r2SCAN": {"vacuum_step_hafnia_less_silica_eV": -0.638, "slab_gap_eV": 3.749, "highest_filled_state_shares": {"Si": 0.0, "O": 0.94, "Hf": 0.04, "Mg": 0.02, "Ca": 0.0}, "lowest_empty_state_shares": {"Si": 0.0, "O": 0.39, "Hf": 0.6, "Mg": 0.0, "Ca": 0.0}, "threshold_shift_V": -0.888, "largest_force_left_eV_per_angstrom": 0.119, "dopants": {"Ca": {"effective_coordination_number": 5.32, "oxygen_bond_angstrom": 2.415, "share_of_its_oxygens_on_Si": 0.75, "share_of_its_oxygens_on_Hf": 0.46}, "Mg": {"effective_coordination_number": 4.59, "oxygen_bond_angstrom": 2.019, "share_of_its_oxygens_on_Si": 0.2, "share_of_its_oxygens_on_Hf": 0.9}}, "Si_O_Si_bridges": 39, "oxygens_on_one_Si": 18, "O_O_bonds": 0}, "structure_from_the_learned_potentials": {"cell_angstrom": [10.5, 10.5, 29.0], "elements": "Si Si O O Si O Si O Si Si O O O O O O Si O O Si O O Si O O O O O Si O O O O Si O O Si Si O O Si O Si Si O O Si Si O O O O O O Si O O O O O O O Si O O Si O Si Si O O Si O O O Hf Hf O Hf Hf O Hf Hf O O O O O O Hf O O O O O O O O O Hf Hf O O O Hf Hf O O O Hf O O O O Hf O Hf O O Hf Hf O Hf Hf Hf Hf O O O O O Hf O Hf O O O O O Hf O O O Hf Mg O O O Mg Ca Ca O O Ca O Ca O O Ca Ca", "tags": "1010111100011110001000011011000000011001111000111010100111000110000100011122122211121221221112212221211211121222212111221211212111222211212111221111111111111111", "positions_angstrom": [[1.621, 4.576, 12.619], [3.743, 7.962, 6.47], [8.694, 5.994, 12.198], [6.683, 7.696, 8.365], [8.71, 8.537, 14.543], [1.359, 7.856, 9.797], [3.512, 9.655, 14.25], [2.702, 5.604, 9.541], [7.82, 4.75, 7.523], [2.595, 2.684, 7.8], [5.491, 1.182, 6.637], [4.094, 1.553, 10.709], [3.381, 0.858, 16.947], [8.721, 10.275, 18.038], [5.1, 9.421, 14.085], [7.615, 5.301, 9.042], [2.109, 6.927, 8.78], [10.08, 1.79, 8.636], [6.255, 6.609, 10.812], [6.416, 6.373, 9.25], [4.412, 10.348, 8.599], [3.906, 3.559, 8.119], [4.159, 0.345, 7.062], [2.53, 2.931, 15.971], [2.556, 8.867, 13.147], [9.396, 4.462, 7.36], [3.951, 9.211, 19.433], [5.895, 10.223, 11.028], [6.806, 7.455, 6.754], [1.114, 6.364, 7.648], [6.284, 1.548, 9.133], [2.072, 2.208, 9.236], [2.573, 7.153, 5.618], [4.028, 4.717, 9.24], [5.128, 5.672, 8.587], [0.308, 1.772, 11.23], [10.478, 8.675, 9.712], [6.64, 1.864, 7.568], [7.368, 5.939, 6.498], [5.363, 2.869, 12.6], [9.974, 2.373, 12.537], [0.947, 6.114, 12.196], [9.955, 6.905, 12.278], [9.496, 8.738, 6.825], [3.752, 9.564, 6.17], [1.523, 3.654, 7.126], [3.559, 1.713, 15.58], [0.701, 1.384, 9.717], [4.731, 4.135, 10.556], [0.493, 5.216, 5.43], [8.304, 1.437, 15.812], [6.892, 3.44, 7.29], [2.604, 3.522, 11.806], [9.544, 8.254, 8.387], [1.056, 6.641, 6.056], [10.041, 7.803, 13.721], [9.882, 8.243, 11.191], [0.534, 10.224, 9.786], [3.296, 7.754, 8.035], [2.926, 1.389, 6.909], [8.011, 1.134, 7.17], [10.307, 1.382, 13.755], [4.16, 2.956, 11.553], [10.473, 7.84, 5.873], [5.292, 7.533, 6.138], [9.605, 1.288, 7.142], [10.063, 10.273, 6.76], [5.168, 0.597, 9.896], [0.107, 3.94, 6.422], [7.954, 8.522, 6.283], [10.096, 2.412, 6.034], [9.219, 0.32, 16.556], [3.441, 2.352, 19.419], [8.742, 1.99, 19.374], [1.88, 4.044, 21.753], [8.6, 0.543, 23.135], [7.889, 5.988, 17.097], [4.598, 7.548, 21.559], [3.353, 0.545, 23.144], [6.014, 2.294, 22.034], [4.44, 6.724, 14.597], [2.577, 7.009, 14.361], [3.05, 9.308, 17.684], [9.851, 4.047, 21.548], [0.066, 1.146, 17.077], [9.85, 0.546, 21.552], [4.649, 2.298, 23.511], [6.454, 9.436, 19.926], [4.599, 0.548, 21.556], [0.767, 5.795, 22.034], [0.729, 2.335, 19.864], [9.931, 6.702, 17.522], [5.974, 6.432, 17.128], [9.848, 7.546, 21.549], [1.879, 7.547, 21.754], [5.539, 3.782, 17.573], [9.897, 2.297, 23.509], [7.457, 9.296, 23.558], [7.456, 5.791, 23.563], [6.66, 2.618, 16.443], [6.014, 9.295, 22.036], [9.529, 9.566, 15.553], [6.012, 2.351, 19.976], [2.206, 2.295, 23.57], [1.393, 5.906, 17.867], [10.329, 0.546, 19.229], [2.85, 8.874, 15.56], [2.208, 9.296, 23.569], [0.029, 9.169, 19.866], [3.352, 7.545, 23.146], [7.129, 0.545, 21.743], [4.599, 4.052, 21.559], [1.879, 0.545, 21.756], [1.822, 0.334, 18.761], [0.766, 2.294, 22.038], [0.414, 3.855, 17.746], [9.584, 7.454, 19.379], [5.488, 5.859, 19.844], [9.898, 9.291, 23.509], [8.603, 7.541, 23.135], [9.692, 3.846, 19.429], [7.456, 2.292, 23.557], [7.066, 0.755, 19.287], [5.63, 7.781, 18.943], [0.765, 9.294, 22.037], [2.067, 2.389, 18.028], [7.129, 4.045, 21.744], [1.982, 7.717, 18.238], [7.725, 7.527, 18.745], [6.314, 1.065, 17.576], [7.126, 7.543, 21.751], [3.352, 4.045, 23.145], [9.898, 5.792, 23.506], [8.602, 4.042, 23.133], [0.314, 5.763, 19.842], [7.767, 7.522, 15.384], [4.649, 5.796, 23.52], [7.991, 4.202, 16.071], [2.206, 5.796, 23.565], [4.728, 3.987, 19.366], [2.988, 4.602, 18.286], [8.239, 4.911, 18.781], [4.651, 9.297, 23.515], [6.012, 5.792, 22.042], [3.38, 0.484, 20.049], [8.406, 2.587, 12.268], [2.562, 5.054, 13.798], [7.929, 9.368, 13.406], [5.681, 7.87, 15.638], [6.219, 8.341, 12.199], [0.492, 9.955, 12.927], [5.054, 2.327, 15.28], [4.934, 8.676, 17.248], [10.134, 3.026, 15.583], [0.247, 3.774, 12.993], [7.128, 4.485, 11.658], [3.135, 0.758, 14.306], [1.993, 6.119, 16.013], [4.079, 4.866, 16.072], [6.684, 0.988, 12.944]]}, "structure_after_r2SCAN": {"cell_angstrom": [10.5, 10.5, 29.0], "elements": "Si Si O O Si O Si O Si Si O O O O O O Si O O Si O O Si O O O O O Si O O O O Si O O Si Si O O Si O Si Si O O Si Si O O O O O O Si O O O O O O O Si O O Si O Si Si O O Si O O O Hf Hf O Hf Hf O Hf Hf O O O O O O Hf O O O O O O O O O Hf Hf O O O Hf Hf O O O Hf O O O O Hf O Hf O O Hf Hf O Hf Hf Hf Hf O O O O O Hf O Hf O O O O O Hf O O O Hf Mg O O O Mg Ca Ca O O Ca O Ca O O Ca Ca", "tags": "1010111100011110001000011011000000011001111000111010100111000110000100011122122211121221221112212221211211121222212111221211212111222211212111221111111111111111", "positions_angstrom": [[1.672, 4.577, 12.551], [3.743, 7.962, 6.47], [8.776, 5.91, 12.112], [6.683, 7.696, 8.365], [8.478, 8.57, 14.308], [1.355, 7.84, 9.799], [3.276, 9.837, 13.933], [2.702, 5.605, 9.55], [7.82, 4.75, 7.523], [2.595, 2.684, 7.8], [5.491, 1.182, 6.637], [4.096, 1.557, 10.673], [2.848, 0.979, 16.54], [8.24, 10.414, 17.644], [4.877, 9.766, 13.99], [7.615, 5.301, 9.042], [2.109, 6.927, 8.78], [10.08, 1.79, 8.636], [6.231, 6.622, 10.806], [6.416, 6.373, 9.25], [4.412, 10.348, 8.599], [3.906, 3.559, 8.119], [4.159, 0.345, 7.062], [1.867, 3.034, 15.573], [2.512, 9.006, 12.723], [9.396, 4.462, 7.36], [3.381, 9.328, 19.063], [5.865, 10.191, 10.978], [6.806, 7.455, 6.754], [1.114, 6.364, 7.648], [6.284, 1.548, 9.133], [2.072, 2.208, 9.236], [2.573, 7.153, 5.618], [4.028, 4.717, 9.24], [5.128, 5.672, 8.587], [0.333, 1.711, 11.202], [10.49, 8.684, 9.696], [6.64, 1.864, 7.568], [7.368, 5.939, 6.498], [5.434, 2.831, 12.549], [9.938, 2.452, 12.363], [0.988, 6.232, 12.258], [9.92, 6.949, 12.212], [9.496, 8.738, 6.825], [3.752, 9.564, 6.17], [1.523, 3.654, 7.126], [2.969, 1.886, 15.202], [0.722, 1.35, 9.685], [4.733, 4.138, 10.555], [0.493, 5.216, 5.43], [7.77, 1.476, 15.335], [6.892, 3.44, 7.29], [2.627, 3.472, 11.783], [9.544, 8.254, 8.387], [1.056, 6.641, 6.056], [9.884, 7.852, 13.642], [9.853, 8.25, 11.137], [0.571, 10.21, 9.677], [3.296, 7.754, 8.035], [2.926, 1.389, 6.909], [8.011, 1.134, 7.17], [10.051, 1.532, 13.67], [4.198, 2.933, 11.541], [10.473, 7.84, 5.873], [5.292, 7.533, 6.138], [9.605, 1.288, 7.142], [10.063, 10.273, 6.76], [5.161, 0.594, 9.878], [0.107, 3.94, 6.422], [7.954, 8.522, 6.283], [10.096, 2.412, 6.034], [8.752, 0.485, 16.177], [2.973, 2.498, 18.994], [8.264, 2.142, 19.015], [1.408, 4.206, 21.352], [8.128, 0.704, 22.734], [7.445, 6.05, 16.755], [4.127, 7.71, 21.158], [2.881, 0.707, 22.743], [5.542, 2.456, 21.633], [4.282, 7.092, 14.074], [2.377, 7.168, 13.912], [2.501, 9.429, 17.326], [9.379, 4.209, 21.148], [-0.472, 1.379, 16.729], [9.378, 0.708, 21.152], [4.177, 2.46, 23.11], [5.948, 9.608, 19.504], [4.127, 0.71, 21.156], [0.295, 5.957, 21.634], [0.258, 2.499, 19.46], [9.459, 6.709, 17.066], [5.545, 6.61, 16.767], [9.376, 7.708, 21.149], [1.408, 7.709, 21.354], [5.175, 3.945, 17.214], [9.426, 2.459, 23.108], [6.986, 9.458, 23.158], [6.985, 5.952, 23.163], [6.13, 2.75, 15.982], [5.542, 9.457, 21.636], [9.239, 9.708, 15.258], [5.528, 2.503, 19.576], [1.735, 2.457, 23.169], [0.955, 6.037, 17.389], [9.828, 0.709, 18.872], [2.399, 9.054, 15.127], [1.736, 9.457, 23.168], [-0.418, 9.365, 19.516], [2.88, 7.707, 22.745], [6.657, 0.706, 21.342], [4.127, 4.214, 21.158], [1.407, 0.707, 21.355], [1.312, 0.486, 18.365], [0.294, 2.456, 21.637], [-0.023, 4.051, 17.362], [9.268, 7.634, 18.917], [5.031, 6.007, 19.452], [9.426, 9.453, 23.108], [8.131, 7.703, 22.735], [9.24, 4.009, 19.052], [6.984, 2.454, 23.157], [6.581, 0.933, 18.885], [5.198, 7.908, 18.581], [0.294, 9.456, 21.637], [1.556, 2.519, 17.655], [6.658, 4.207, 21.343], [1.224, 7.938, 17.842], [7.351, 7.618, 18.413], [5.841, 1.237, 17.165], [6.654, 7.705, 21.35], [2.88, 4.206, 22.744], [9.426, 5.954, 23.105], [8.13, 4.204, 22.733], [-0.136, 5.912, 19.43], [7.457, 7.616, 15.118], [4.177, 5.958, 23.12], [7.516, 4.296, 15.64], [1.734, 5.957, 23.164], [4.27, 4.134, 18.968], [2.58, 4.803, 17.87], [7.729, 4.932, 18.386], [4.179, 9.459, 23.114], [5.54, 5.954, 21.641], [2.881, 0.631, 19.671], [8.41, 2.694, 11.978], [2.673, 5.113, 13.647], [7.716, 9.325, 13.124], [5.371, 8.107, 15.375], [5.788, 8.323, 12.192], [0.436, 10.107, 13.197], [4.399, 2.621, 14.984], [4.39, 8.774, 16.915], [9.687, 3.235, 15.274], [0.258, 3.831, 12.811], [7.098, 4.528, 11.619], [2.668, 0.888, 13.911], [1.752, 6.376, 15.631], [3.743, 5.038, 15.749], [6.828, 0.952, 12.769]]}, "run_times": ["melt and quench of 2 cells with the learned potential PET-MAD, 64 runs (160 atoms): 1,933 to 5,438 s each on 4 vCPUs (AMD EPYC, Intel Xeon).", "r²SCAN relaxation, 127 runs (160 atoms): 93 to 488 s each on 16 vCPUs (AMD EPYC, Intel Xeon).", "HSE06 single point, 4 runs (160 atoms): 426 to 916 s each on 16 vCPUs (AMD EPYC, Intel Xeon)."]}